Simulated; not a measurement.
{"formula": "(NH4)2CrF5·6H2O", "space_group": "P-3c1", "property": "Bader charges", "method": {"name": "r²SCAN+U+rVV10 (U = 1 eV on Cr), with Bader's analysis of the density", "program": "our DFT code", "known_error": "In our tests on over 100 crystals, our DFT code's and VASP's mean charges of an element differed by 0.01 e in the median, and by about 0.3 e at most, in perchlorates, where our DFT code's match a calculation with all the electrons."}, "notes": ["Sites are numbered by element in the order of the structure's list, and are given only where an element's atoms differ by 0.05 e or more.", "A Bader charge is not an oxidation state: in a salt it's usually smaller, and in an alloy it also counts how the atoms share the space.", "Our own script averages the atoms' charges, and gives any maximum of the density on a bond between two like atoms of a non-metal or metalloid to those atoms.", "The remaining notes are on the crystal's structure and ground state.", "In our tests on oxides, the gap in r²SCAN with a U missed measured ones by 0.5 eV on average, and was about as often too wide as too narrow.", "r²SCAN+U+rVV10 can choose the wrong magnetic order, or give one to a crystal that really has none."], "caution": "The crystal's structure or ground state is in some doubt; see the notes after the results.", "values": {"mean_charges_e": {"N": -1.25, "H": 0.61, "Cr": 1.97, "O": -1.28, "F": -0.8}, "charges_of_unlike_sites_e": {"H1": 0.52, "H2": 0.67, "H3": 0.67, "H4": 0.52}, "mean_basin_volumes_Å3": {"N": 17.6, "H": 1.8, "Cr": 7.8, "O": 16.9, "F": 16.9}}, "structure": {"cell": {"a": 6.799, "c": 13.342}, "sites": [["N", "4d", "1/3", "2/3", 0.1744], ["H", "4d", "1/3", "2/3", 0.097], ["H", "12g", 0.115, 0.2564, 0.3452], ["H", "12g", 0.176, 0.4189, 0.9389], ["H", "12g", 0.2059, 0.5109, 0.2002], ["Cr", "2b", 0, 0, 0], ["O", "12g", 0.0743, 0.263, 0.9116], ["F", "4d", "1/3", "2/3", 0.47], ["F", "6f", 0.2684, 0, 0.25]], "relaxed_in": "r²SCAN+U+rVV10 (U = 1 eV on Cr)", "starting_structure": "a calculated one from the Materials Project"}, "ground_state": {"method": "r²SCAN+U+rVV10", "program": "our DFT code", "energy_above_hull_meV_per_atom": 4, "magnetic_order": "ferromagnetic", "kind_of_order_is_decided_in_this_method": false}, "notes_on_the_results": {"notes": ["The remaining notes are on the crystal's structure and ground state.", "The magnetic order is undecided, since the lowest states are too close to rank with confidence.", "The gap depends on the order: in r²SCAN+U+rVV10 and on the same k-points, another state, with opposed spins and no net moment, has a gap that is 0.07 eV wider."]}, "run_times": {"this_property": ["Our DFT code, r²SCAN+U+rVV10 single point with Bader charges (68 atoms, 108 k-points, spin-polarised): 89 s on 16 vCPUs (Intel Xeon)."]}}